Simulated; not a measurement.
{"material": "amorphous SiO₂/largely crystalline HfO₂ with an oxide layer of 50% Ba and 50% Th", "family": "dipole layers between amorphous silica and largely crystalline hafnia", "design": {"dopant": "Ba", "codopant": "Th", "share": 50}, "added_cations_1e14_per_cm2": {"Ba": 3.63, "Th": 3.63}, "method": "Learned potentials made this structure. NEP89 quenched the two films, and PET-MAD relaxed them, and then, with every mass set to 25 u, melted the middle of the stack at 5000 K, held it at 3200 K for 4.5 ps, cooled it to 1400 K in 9 ps and then to 100 K, and relaxed it. r²SCAN at 500 eV (PAW, Γ point, dipole correction) then relaxed it for up to 12 steps, towards 0.12 eV/Å. Atoms tagged 0 stayed where the potentials put them, and those tagged 2 moved as one body. The undoped stacks' and crystalline oxides' values were calculated beforehand in the DFT code, with the same PAW files. A threshold shift is the vacuum step of a blank, which is the same stack with a layer of HfO₂, less this stack's.", "check_against_measurements": "This method missed its check: for six elements, differences between mean shifts were 0.32 V off, where 0.25 was allowed and predicting no change gives 0.44. That supports a large change's direction, and not its size. The other quantities are unchecked. No measured shift was compared for Ba. No measured shift was compared for Th.", "limits": "There is no silicon channel, gate metal or fixed charge, and the layer was put at the interface by hand. The potentials have no explicit long-range electrostatics. PET-MAD's energies favour large dipoles more than r²SCAN's do, so it probably exaggerates differences between layers. The slab's free faces can set its gap. The melt's height is fixed by an assumed volume for each oxide, which the added thickness mostly repeats.", "note": "This is one small glass. Its step scatters from glass to glass by 0.6 to 1.2 V, depending on the layer, so only the mean of many is a prediction. A state's shares are as the DFT code divides it among the atoms, and another division would give other shares.", "zero_of_the_shifts": "The blank only adds HfO₂ to HfO₂, which should shift nothing, yet its vacuum step lies 0.26 ± 0.05 V from that of the stack with no layer, for an unknown cause. So the zero of these shifts is unsure by about that much, and those from the blank were mostly more negative than the measured ones.", "threshold_shift_of_all_cells_V": {"mean": -1.018, "standard_error": 0.074, "cells": 128, "mean_from_the_stack_with_no_layer": -0.753}, "r2SCAN": {"vacuum_step_hafnia_less_silica_eV": -0.557, "slab_gap_eV": 3.93, "highest_filled_state_shares": {"O": 0.94, "Si": 0.01, "Hf": 0.01, "Ba": 0.01, "Th": 0.02}, "lowest_empty_state_shares": {"O": 0.46, "Si": 0.0, "Hf": 0.51, "Ba": 0.0, "Th": 0.02}, "threshold_shift_V": -0.545, "largest_force_left_eV_per_angstrom": 0.083, "dopants": {"Ba": {"effective_coordination_number": 6.62, "oxygen_bond_angstrom": 2.763, "share_of_its_oxygens_on_Si": 0.56, "share_of_its_oxygens_on_Hf": 0.48}, "Th": {"effective_coordination_number": 5.79, "oxygen_bond_angstrom": 2.343, "share_of_its_oxygens_on_Si": 0.52, "share_of_its_oxygens_on_Hf": 0.48}}, "Si_O_Si_bridges": 41, "oxygens_on_one_Si": 14, "O_O_bonds": 0}, "structure_from_the_learned_potentials": {"cell_angstrom": [10.5, 10.5, 30.0], "elements": "O Si O Si O O Si Si O Si O Si O O O O Si O O O O Si Si O O O Si O O O O O Si O O O O Si O O O O Si O O Si Si Si O O O Si O O Si O O O O O O Si Si O O O O O Si Si Si Si O O O O O Hf O Hf O Hf O O O O Hf O O O Hf O O O Hf Hf O O O O O Hf O O O Hf O O O O O Hf Hf Hf Hf Hf Hf O O Hf O O O O Hf Hf O Hf O O Hf O Hf O O O O Hf Hf Hf O O O O Ba O O O O Ba O O Th Th O O Ba O Th O Ba Th O O", "tags": "11000111100000111010100001100110101010001001010000001100100111111111110012121112111122121221121111122122122212211212212221221212222211112212121111111111111111111111", "positions_angstrom": [[4.488, 1.17, 14.078], [7.397, 3.764, 11.014], [5.775, 4.204, 5.711], [0.482, 7.724, 6.354], [7.397, 4.171, 7.721], [3.036, 4.034, 10.219], [5.466, 9.093, 11.176], [1.682, 8.476, 12.842], [3.927, 3.438, 15.299], [7.151, 4.893, 6.274], [1.87, 5.605, 8.59], [2.647, 4.184, 8.6], [4.549, 8.046, 6.612], [10.038, 4.964, 7.586], [5.65, 9.416, 12.724], [6.919, 5.258, 10.558], [6.477, 6.638, 9.898], [0.224, 9.252, 5.81], [7.802, 7.549, 9.657], [6.677, 8.81, 7.725], [6.615, 3.431, 12.343], [1.114, 0.074, 6.262], [10.056, 5.0, 5.954], [2.691, 8.866, 8.515], [0.391, 0.531, 7.631], [1.152, 4.631, 12.088], [2.73, 4.171, 11.831], [0.072, 7.45, 7.93], [1.223, 1.496, 5.481], [10.27, 5.554, 10.075], [0.079, 1.027, 12.377], [8.544, 4.627, 5.45], [2.533, 9.458, 10.073], [0.797, 4.043, 5.474], [3.206, 2.824, 12.564], [3.434, 2.932, 5.766], [6.678, 9.802, 10.258], [5.918, 7.465, 7.243], [4.088, 4.281, 7.864], [10.306, 6.548, 5.472], [4.662, 6.399, 14.855], [8.363, 1.619, 7.816], [0.286, 5.98, 8.61], [0.668, 2.861, 10.426], [2.669, 10.062, 6.316], [8.589, 3.694, 15.78], [9.507, 0.617, 8.438], [7.537, 9.067, 9.071], [5.611, 6.534, 8.536], [2.092, 7.518, 6.302], [8.942, 9.605, 8.543], [4.738, 3.371, 6.668], [7.085, 2.697, 9.829], [9.657, 0.962, 9.99], [7.131, 2.637, 8.205], [1.788, 3.089, 7.728], [8.978, 3.868, 11.457], [5.706, 2.26, 7.438], [6.842, 6.506, 6.306], [8.972, 1.969, 20.324], [4.069, 9.628, 10.579], [0.492, 1.274, 10.854], [3.261, 6.152, 14.079], [5.608, 7.451, 11.021], [3.548, 5.308, 12.695], [1.779, 8.494, 11.189], [3.015, 7.66, 13.406], [1.74, 0.384, 10.224], [3.405, 2.416, 14.164], [10.499, 4.228, 11.012], [1.808, 2.898, 6.09], [3.081, 8.616, 6.95], [0.265, 10.258, 19.116], [1.997, 8.935, 24.546], [8.912, 3.338, 17.343], [5.498, 8.933, 24.542], [3.087, 8.974, 19.112], [0.241, 5.656, 19.982], [8.934, 10.06, 20.966], [3.748, 2.536, 24.108], [9.405, 9.081, 15.903], [3.683, 1.147, 20.327], [5.72, 7.933, 20.431], [6.789, 2.401, 19.246], [3.75, 4.005, 22.717], [7.25, 4.004, 22.726], [2.497, 7.296, 18.217], [2.006, 6.492, 24.49], [1.369, 7.424, 19.989], [0.247, 4.008, 22.729], [7.247, 2.531, 24.113], [6.881, 7.706, 18.208], [5.458, 0.123, 20.827], [8.997, 6.491, 24.497], [3.88, 4.873, 20.321], [0.427, 1.57, 20.213], [4.466, 7.896, 17.296], [7.278, 7.239, 15.686], [1.959, 5.028, 20.9], [2.001, 3.684, 24.538], [7.252, 1.279, 22.526], [5.216, 9.042, 18.91], [3.756, 6.533, 22.532], [0.24, 1.282, 22.531], [7.012, 10.2, 18.47], [5.5, 5.122, 23.014], [0.245, 9.254, 22.732], [7.251, 6.532, 22.535], [4.294, 0.472, 18.549], [3.746, 9.253, 22.725], [8.996, 3.683, 24.546], [7.601, 8.961, 16.684], [8.391, 3.614, 19.235], [3.749, 7.784, 24.119], [2.123, 10.436, 17.806], [0.247, 7.787, 24.126], [8.998, 5.124, 23.022], [2.05, 1.699, 18.962], [5.499, 1.24, 24.478], [7.248, 7.784, 24.122], [3.747, 1.278, 22.526], [4.091, 3.01, 20.039], [7.25, 9.251, 22.728], [5.499, 6.489, 24.492], [0.008, 8.846, 20.482], [0.246, 2.536, 24.116], [0.748, 5.984, 17.968], [5.499, 10.367, 23.009], [0.25, 6.534, 22.54], [8.996, 8.935, 24.55], [1.996, 10.371, 23.015], [5.495, 3.681, 24.539], [7.223, 6.641, 20.245], [3.304, 0.084, 16.224], [1.849, 2.096, 14.581], [8.854, 5.067, 20.767], [1.996, 1.244, 24.483], [8.996, 10.371, 23.016], [7.331, 0.741, 20.21], [2.001, 5.124, 23.016], [1.91, 0.237, 21.002], [8.994, 1.24, 24.489], [8.876, 2.31, 14.926], [5.698, 5.28, 20.928], [7.042, 1.16, 13.181], [0.723, 0.9, 16.709], [2.028, 9.88, 13.595], [9.231, 7.416, 19.973], [0.359, 7.846, 13.523], [5.59, 1.901, 16.872], [1.566, 8.429, 16.864], [9.565, 4.961, 15.374], [4.244, 9.477, 14.698], [5.852, 6.018, 16.943], [3.728, 5.587, 18.467], [2.013, 5.879, 15.071], [6.71, 5.814, 13.411], [0.13, 3.611, 19.466], [0.057, 7.0, 15.646], [6.35, 10.052, 15.623], [1.518, 3.556, 16.905], [0.246, 0.641, 14.652], [7.153, 5.227, 18.721], [7.026, 4.222, 15.704]]}, "structure_after_r2SCAN": {"cell_angstrom": [10.5, 10.5, 30.0], "elements": "O Si O Si O O Si Si O Si O Si O O O O Si O O O O Si Si O O O Si O O O O O Si O O O O Si O O O O Si O O Si Si Si O O O Si O O Si O O O O O O Si Si O O O O O Si Si Si Si O O O O O Hf O Hf O Hf O O O O Hf O O O Hf O O O Hf Hf O O O O O Hf O O O Hf O O O O O Hf Hf Hf Hf Hf Hf O O Hf O O O O Hf Hf O Hf O O Hf O Hf O O O O Hf Hf Hf O O O O Ba O O O O Ba O O Th Th O O Ba O Th O Ba Th O O", "tags": "11000111100000111010100001100110101010001001010000001100100111111111110012121112111122121221121111122122122212211212212221221212222211112212121111111111111111111111", "positions_angstrom": [[4.732, 1.236, 13.925], [7.389, 3.776, 11.004], [5.775, 4.204, 5.711], [0.482, 7.724, 6.354], [7.397, 4.171, 7.721], [3.041, 4.015, 10.176], [5.495, 9.13, 11.138], [1.858, 8.551, 12.75], [4.178, 3.508, 15.155], [7.151, 4.893, 6.274], [1.87, 5.605, 8.59], [2.647, 4.184, 8.6], [4.549, 8.046, 6.612], [10.038, 4.964, 7.586], [5.773, 9.46, 12.663], [6.924, 5.262, 10.521], [6.467, 6.648, 9.897], [0.224, 9.252, 5.81], [7.801, 7.55, 9.656], [6.677, 8.81, 7.725], [6.667, 3.469, 12.364], [1.114, 0.074, 6.262], [10.056, 5.0, 5.954], [2.691, 8.866, 8.515], [0.391, 0.531, 7.631], [1.18, 4.521, 12.066], [2.786, 4.181, 11.781], [0.072, 7.45, 7.93], [1.223, 1.496, 5.481], [10.288, 5.597, 10.091], [0.202, 1.134, 12.291], [8.544, 4.627, 5.45], [2.586, 9.538, 10.024], [0.797, 4.043, 5.474], [3.422, 2.874, 12.439], [3.434, 2.932, 5.766], [6.708, 9.842, 10.232], [5.918, 7.465, 7.243], [4.088, 4.281, 7.864], [10.306, 6.548, 5.472], [5.01, 6.481, 14.533], [8.363, 1.619, 7.816], [0.286, 5.98, 8.61], [0.632, 2.91, 10.246], [2.669, 10.062, 6.316], [8.853, 3.829, 15.505], [9.507, 0.617, 8.438], [7.537, 9.067, 9.071], [5.611, 6.534, 8.536], [2.092, 7.518, 6.302], [8.942, 9.605, 8.543], [4.738, 3.371, 6.668], [7.09, 2.694, 9.827], [9.689, 0.935, 9.987], [7.131, 2.637, 8.205], [1.788, 3.089, 7.728], [8.988, 3.898, 11.424], [5.706, 2.26, 7.438], [6.842, 6.506, 6.306], [9.262, 2.114, 20.057], [4.121, 9.704, 10.53], [0.558, 1.338, 10.756], [3.527, 6.273, 13.903], [5.602, 7.491, 10.987], [3.557, 5.392, 12.538], [1.828, 8.574, 11.109], [3.242, 7.774, 13.23], [1.817, 0.478, 10.122], [3.649, 2.47, 14.029], [10.515, 4.228, 10.975], [1.808, 2.898, 6.09], [3.081, 8.616, 6.95], [0.536, 10.368, 18.827], [2.298, 8.988, 24.213], [9.304, 3.559, 17.046], [5.798, 8.986, 24.209], [3.411, 9.032, 18.83], [0.531, 5.768, 19.696], [9.24, 10.182, 20.64], [4.049, 2.589, 23.775], [9.686, 9.264, 15.723], [3.983, 1.304, 20.03], [5.967, 8.002, 20.194], [7.121, 2.499, 18.889], [4.051, 4.059, 22.384], [7.551, 4.057, 22.393], [2.786, 7.429, 17.875], [2.307, 6.546, 24.158], [1.659, 7.538, 19.654], [0.548, 4.061, 22.397], [7.548, 2.584, 23.78], [7.099, 7.817, 17.975], [5.759, 0.208, 20.503], [9.298, 6.544, 24.165], [4.185, 5.011, 20.011], [0.695, 1.654, 19.942], [4.749, 8.092, 16.901], [7.699, 7.324, 15.514], [2.261, 5.126, 20.574], [2.302, 3.737, 24.205], [7.553, 1.332, 22.194], [5.505, 9.15, 18.689], [4.057, 6.587, 22.199], [0.541, 1.335, 22.199], [7.32, 10.296, 18.206], [5.801, 5.176, 22.681], [0.546, 9.307, 22.4], [7.552, 6.585, 22.203], [4.565, 0.572, 18.286], [4.047, 9.307, 22.393], [9.297, 3.736, 24.213], [7.878, 9.103, 16.474], [8.701, 3.744, 18.926], [4.05, 7.838, 23.786], [2.388, 10.578, 17.586], [0.548, 7.84, 23.793], [9.299, 5.177, 22.689], [2.343, 1.852, 18.758], [5.8, 1.293, 24.145], [7.549, 7.837, 23.789], [4.048, 1.332, 22.194], [4.429, 3.158, 19.677], [7.551, 9.304, 22.395], [5.8, 6.543, 24.159], [0.312, 8.945, 20.174], [0.547, 2.589, 23.783], [0.992, 6.134, 17.658], [5.8, 10.42, 22.676], [0.551, 6.588, 22.208], [9.297, 8.988, 24.217], [2.297, 10.424, 22.682], [5.796, 3.735, 24.206], [7.503, 6.743, 19.947], [3.495, 0.326, 15.999], [2.077, 2.219, 14.43], [9.14, 5.172, 20.466], [2.297, 1.297, 24.15], [9.297, 10.424, 22.683], [7.633, 0.878, 19.915], [2.302, 5.177, 22.683], [2.213, 0.277, 20.671], [9.295, 1.294, 24.156], [9.066, 2.411, 14.708], [6.013, 5.344, 20.605], [7.279, 1.147, 13.01], [0.963, 1.111, 16.593], [2.185, 9.949, 13.501], [9.516, 7.521, 19.688], [0.553, 7.86, 13.39], [5.869, 2.018, 16.572], [1.837, 8.619, 16.593], [9.736, 5.103, 14.941], [4.445, 9.532, 14.623], [6.117, 6.126, 16.668], [4.056, 5.755, 18.161], [2.355, 6.081, 15.016], [7.3, 5.938, 13.298], [0.413, 3.744, 19.178], [0.26, 7.103, 15.496], [6.632, 10.141, 15.381], [1.851, 3.674, 16.694], [0.456, 0.771, 14.556], [7.46, 5.343, 18.412], [7.279, 4.341, 15.515]]}, "run_times": ["melt and quench of 2 cells with the learned potential PET-MAD, 64 runs (164 atoms): 2,105 to 6,146 s each on 4 vCPUs (AMD EPYC, Intel Xeon).", "r²SCAN relaxation, 128 runs (164 atoms): 163 to 2,644 s each on 16 vCPUs (AMD EPYC, Intel Xeon).", "HSE06 single point, 4 runs (164 atoms): 470 to 730 s each on 16 vCPUs (AMD EPYC, Intel Xeon)."]}